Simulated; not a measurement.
{"formula": "Zr4AuC2", "space_group": "Cmcm", "property": "plasma frequency and Fermi velocity", "method": {"name": "r²SCAN", "program": "The DFT code and BoltzTraP2 26.3.1", "known_error": "In our tests on 28 metals, its plasma frequencies missed the measured ones by 13% in the median and were mostly too high, most of all in the magnets Fe and FeSn, at 1.7 and 2.6 times the measured."}, "notes": ["BoltzTraP2 interpolated the bands from 1120 irreducible k-points. The sums over the Fermi surface are at 300 K, without spin–orbit coupling. The plasma frequency is Drude's, unscreened. All electrons are taken to have one mean free path λ, which isn't calculated. Correlations that make electrons heavier are left out."], "values": {"plasma_frequency_eV": 3.01, "rms_fermi_velocity_1e5_m_per_s": 3.26, "resistivity_times_mean_free_path_1e-16_ohm_m2": 19.0, "lowest_plasma_frequency_eV": 1.88, "highest_plasma_frequency_eV": 4.11, "resistivity_times_mean_free_path_along_best_axis_1e-16_ohm_m2": 10.7, "resistivity_times_mean_free_path_along_worst_axis_1e-16_ohm_m2": 42.4}, "structure": {"cell": {"a": 3.411, "b": 11.42, "c": 12.07}, "sites": [["Zr", "4a", 0, 0, 0], ["Zr", "4c", 0, 0.4223, 0.25], ["Zr", "8f", 0, 0.2625, 0.6059], ["Au", "4c", 0, 0.1098, 0.25], ["C", "8f", 0, 0.364, 0.059]], "relaxed_in": "r²SCAN", "starting_structure": "a calculated one from the Alexandria database"}, "ground_state": {"method": "r²SCAN", "program": "dft", "energy_above_hull_meV_per_atom": 38, "magnetic_order": "none"}, "notes_on_the_results": {"notes": ["The plasma frequency is 4.11 eV along a, 2.62 along b and 1.88 along c, with a root mean square of 3.01. On their own k-mesh, these sums have 0.55 states per eV and atom at the Fermi level.", "The resistivity times λ is 10.7 × 10⁻¹⁶ Ω m² along a, 24.2 along b and 42.4 along c, with a harmonic mean of 19.0."]}, "run_times": {"this_property": ["r²SCAN single point with band energies, 7 runs (14 atoms, 192 k-points): from 13 s (bands at 68 k-points) to 47 s (bands at 1,120 k-points) on 16 vCPUs (AMD EPYC), summing to 3.2 min.", "BoltzTraP2, band interpolation and Boltzmann transport, 4 runs (14 atoms): from 3 s (7 bands, 68 irreducible k-points) to 9 s (7 bands, 1,120 irreducible k-points) on 4 vCPUs (AMD EPYC), summing to 21 s.", "Together these used 53 vCPU-minutes."]}}